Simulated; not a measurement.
{"formula": "ZrO2", "space_group": "P2_1/c", "property": "point defect", "of": {"defect": "In on Zr's site"}, "method": {"name": "r²SCAN supercell at one k-point, searched from several starting structures in PBEsol, corrected for its size, and set against HSE06's band edges, with the energies of the states that are stable or nearly so from a larger supercell of 144 atoms", "program": "VASP 6.6.1, with our DFT code for the band edges and the permittivity, and pydefect 0.10.1 for the correction", "known_error": "Twenty-four acceptors' levels were 0.26 eV from measured ones on average, and mostly too deep; formation energies were 0.5 eV off for Schottky and Frenkel pairs, nearly all in halides, and a like calculation of neutral oxygen vacancies was 0.8 eV off; those tests had no larger supercell, with which 21 acceptors' error fell from 0.22 to 0.16 eV."}, "notes": ["Charges from +3 to −1 were calculated, in a supercell of 72 atoms whose images lie 9.6 Å apart. There, at one mean-value k-point, away from Γ, VASP relaxed 55 defect structures with PBEsol, and then, with r²SCAN, the best at each charge that the defect held. A relaxation stops, often at its first step in the second functional, once it is predicted to gain under 4 meV more in the first or 8 meV in the second, and that gain is counted. One that runs out of steps may have up to 50 meV left. The size correction (after Kumagai and Oba) uses a static permittivity of 17 to 23 by axis.", "The remaining notes are on the crystal's structure and ground state.", "The gap in r²SCAN is typically 20 to 30% too narrow, by our tests."], "caution": "Some of these results are doubtful; see the notes after them.", "structure": {"cell": {"a": 5.154, "b": 5.225, "c": 5.332, "beta": 99.41}, "sites": [["Zr", "4e", 0.2239, 0.0422, 0.2903], ["O", "4e", 0.0503, 0.7427, 0.5222], ["O", "4e", 0.4313, 0.1674, 0.6551]], "relaxed_in": "r²SCAN", "starting_structure": "a measured one from the Crystallography Open Database"}, "values": {"host_band_gap_eV": 5.21, "stable_charges": [-1], "further_charges_may_be_stable": true, "transition_levels": [], "formation_energy_with_fermi_level_at_valence_band_top_eV": {"-1": 3.01}, "formation_energy_with_fermi_level_in_mid_gap_eV": 0.4, "growth_for_these_energies": {"favours_the_defect": "most", "chemical_potentials_from_elements_at_0_K_eV": {"In": -2.98, "Zr": -9.03}, "in_equilibrium_with": ["O₂ gas at 1000 K and 1 bar", "solid In₂O₃ from the Materials Project"]}}, "ground_state": {"method": "r²SCAN", "program": "our DFT code", "energy_above_hull_meV_per_atom": 0, "magnetic_order": "none"}, "notes_on_the_results": {"notes": ["Aligned by the mean electrostatic potential, HSE06's valence-band top lies 0.70 eV below r²SCAN's, and its conduction-band bottom 0.36 eV above r²SCAN's, whose gap is 4.15 eV with the supercell's settings. Unless it is said below, a deep level stays put while those edges move, so its depth changes by that edge's shift.", "With r²SCAN, VASP also relaxed the states that are stable or nearly so in a larger supercell, of 144 atoms whose images lie 12.5 Å apart, and corrected them likewise. That changed their energies by +0.04 eV at +2, +0.08 eV at +1, −0.01 eV at 0 with the hole trapped and 0.00 eV at −1. The results include those changes, while the structures, the relaxation that follows a capture and any other state's energy are the first cell's. Counting from the valence-band top, the first cell alone gave (+2/+1) at 0.23 eV; (+1/−1) at 0.85 eV. Not all of that is settled.", "At a charge of −1, it has 7 O at 2.11 to 2.38 Å, where Zr had 7 O at 2.05 to 2.27 Å. At a charge of +1, it has 7 O at 2.09 to 2.41 Å, where Zr had 7 O at 2.05 to 2.27 Å, and one O atom has moved 1.0 Å off its site, and two O have formed a bond of 1.51 Å. At a charge of +2, with one unpaired electron and 73% of the atoms' spin on two O, it has 7 O at 2.11 to 2.30 Å, where Zr had 7 O at 2.05 to 2.27 Å, and lies 0.3 Å off the site, and one O atom has moved 1.0 Å off its site, and two O have formed a bond of 1.37 Å.", "The following capture's numbers are only for information, and aren't settled, since the energy of one of its two charges isn't. At a charge of 0 the defect can capture an electron from the conduction-band bottom, which frees 4.40 eV. The atoms then move, by 2.3 amu^½ Å in mass-weighted distance, and give 1.11 eV to phonons, so the emission peaks at 3.29 eV. Of that relaxation, 0.34 eV is the correction for the cell's size, mostly for the ions' polarisation beyond it. The motion and its forces are only those within the cell. By the forces that set off that motion, the phonons' mean energy is 52 meV, and so the Huang–Rhys factor is 21. That makes the band 0.56 eV wide at half its height in the cold, and 0.65 eV at 300 K. The two states' parabolas cross 2.4 eV up, which is the classical barrier to capture without light. Any error in HSE06's gap passes into these energies. This capture is at the level (0/−1), 0.80 eV above the valence-band top and 4.40 eV below the conduction-band bottom. That isn't among the levels above, since the state at a charge of 0 misses being stable by 0.00 eV where it comes nearest. In that state the hole traps itself. 72% of its orbital is on one O, with 6% on another O nearby. The first O's 2 bonds to Zr, of 2.02 to 2.11 Å, lengthen by 0.14 Å, and its bond to In, of 2.12 Å, lengthens by 0.06 Å.", "At a charge of +2 the last hole lies on the host, is repelled by the defect, and is bound by less than the valence-band top moves from r²SCAN to HSE06, so that charge isn't counted. At a charge of +1, but for the move of the valence-band top to HSE06's, holes are bound hardly more deeply than in the perfect crystal, if at all, and may lie on the host. So that charge isn't counted. Whether a charge more positive than −1 is stable isn't known, since that turns on an energy that this method can't give.", "These numbers aren't settled, and are only for information. With the Fermi level at the valence-band top, the formation energy came out at 1.11 eV at a charge of +2, 1.39 eV at +1 and 2.20 eV at 0. Counted from the valence-band top, the runs put the level (+2/+1) at 0.28 eV and the level (+1/−1) at 0.81 eV.", "O₂ is taken as no richer than at 1000 K and 1 bar, and all else is at 0 K. With the Fermi level less than 2.20 eV below the conduction-band bottom its energy is below zero, so it would form until it had pushed the Fermi level back.", "No charge more negative than −1 was calculated, so any level at which this In takes electrons into its own s shell is missing. This In has no valence electron left to give once the defect's charge is −1, so at +1 the further holes are on the host's atoms. Only the nearest neighbours are listed, so longer bonds may be left out. HSE06 often makes so wide a gap too narrow, by a few tenths of an eV or, in the widest, by over 2 eV, so levels may lie further from one edge or both than is given, and one just inside the true gap may be missed. The edges' error also passes into the formation energies of charged states, and of those with a shallow or localised carrier.", "This defect has settled charges or levels only in r²SCAN, so no other functional confirms them. The defect wasn't calculated in DD-RSH-CAM.", "Across a series of dopants on Zr's site in this crystal, r²SCAN, HSE06 and DD-RSH-CAM mostly agree on the trend of the levels that all three give as values. Among 13 dopants, 30 pairs of those levels have the same charges and lie at least 5% of the gap apart in some functional, and all three put 29 of these pairs in the same order. That leaves out any level that one of them doesn't settle, on which they may agree less. On whether a dopant can turn positive, negative, both or neither anywhere in the gap, they agree for 10 of the 10 whose stable charges all three give."]}, "run_times": {"this_property": ["Our DFT code, r²SCAN single point (12 atoms, 72 k-points): 8 s on 4 vCPUs (AMD EPYC).", "Our DFT code, HSE06 single point with band energies (12 atoms, 40 k-points, bands at 5 k-points): 29 s on 16 vCPUs (AMD EPYC).", "Our DFT code, r²SCAN single point with band energies (12 atoms, 126 k-points, bands at 4 k-points): 7 s on 4 vCPUs (AMD EPYC).", "Our DFT code, r²SCAN DFPT Γ-point phonons, permittivity and Born charges with their ground state (12 atoms, 72 k-points, further k-points of its own for the field's response): 28 s on 16 vCPUs (Intel Xeon).", "pydefect, finite-size charge corrections, 68 runs: 2 to 5 s each on 4 vCPUs (AMD EPYC), summing to 3.3 min.", "Its runs, timed or not, include those on the perfect crystal, and any on an element, but not those behind its hull of competing phases."]}}